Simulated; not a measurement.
{"material": "amorphous Al₉₅Ta₅ oxide", "nominal_atomic_percent": {"Al": 37.25, "O": 60.78, "Ta": 1.96}, "how_its_cells_were_made": "The learned potential PET-MAD-S 1.6 cooled 6 melts of about 102 atoms (starting temperature 3200 to 3500 K) at 69 to 78 K/ps, with its pressure corrected to DFT's, to 45% of their starting temperature, and then to 300 K in a few ps. VASP, in r²SCAN+rVV10 without spin, then relaxed each glass's atoms and volume at 0 K. Springs kept the hot anions from pairing. So fast a quench leaves more disorder than a real glass has, and the composition may really crystallise or unmix.", "cells": 6, "density": {"method": "The volume that VASP's r²SCAN+rVV10 gave after the learned potential's quench.", "known_error": "It was 4% from the measured density (root mean square) in 45 oxide glasses and dense films.", "g_per_cm3": 3.54}, "thermal_conductivity": {"method": "Calculated by the harmonic theory of Allen and Feldman, in r²SCAN+rVV10 without spin, by our plane-wave PAW DFT code. That relaxed each cell's atoms again at its volume, to 0.003 eV/Å, and found its force constants by perturbation theory, at 500 eV and Γ. They were interpolated to 4×4×4 wavevectors, with the long-ranged forces of the Born charges. A mode's diffusivity sums its couplings to the others by the heat flux, and we gave that sum's delta function a Gaussian's standard deviation of 1.5 meV, which is four spacings of the lower half of the modes. The modes have Bose–Einstein statistics, and the structure is frozen at every temperature. Anharmonicity, the long free paths of sound waves, any electrons' heat and a film's interfaces are left out.", "known_error": "It usually reads low, and it failed its check on films. For about 55 bulk oxide glasses at room temperature, it gave a median 0.8 of the measured value, and 0.65 to 1.1 for eight in ten. About a quarter of those were measured as diffusivities, which we multiplied by our own heat capacities. For 19 oxide and nitride films the median was 0.8 too, but that range was 0.5 to 1.6, and it predicted the changes between one laboratory's films no better than assuming none. In–Zn and In–Ga–Zn oxides read 0.45 to 0.75, and no oxide of Hf or Zr could be checked. Other temperatures are nearly unchecked, and the cold values can be much lower still, as Si₃N₄'s was at 100 K.", "numerical_tests": "In tests on three to fourteen oxide cells each, other k-points, a higher cutoff or HSE06 moved the value at 300 K by under 2%. Twice the atoms moved Al₂O₃'s by 2%, and SiO₂'s by −1 ± 8%. VASP's force constants, with our own sum, agreed within 3% in two cells.", "cautions": ["Some of these results are doubtful; see the notes after them."], "at_300_k_w_per_m_k": 1.4, "its_standard_error_over_the_cells": 0.03, "by_cell_at_300_k_w_per_m_k": {"1": 1.3, "2": 1.44, "3": 1.45, "4": 1.45, "5": 1.33, "6": 1.42}, "thermal_diffusivity_at_300_k_mm2_per_s": 0.572, "by_temperature_w_per_m_k": {"100 K": 0.511, "150 K": 0.829, "200 K": 1.08, "250 K": 1.26, "300 K": 1.4, "400 K": 1.57, "500 K": 1.68, "600 K": 1.74}, "notes_on_the_results": {"cautions": ["In cell 6, halving or doubling the Gaussian changes the value at 100 K by 10%."]}}, "minimum_thermal_conductivity": {"method": "Cahill and Pohl's formula, for comparison, with the speeds of sound from Voigt's averages of VASP's r²SCAN+rVV10 elastic constants. For those a learned potential proposed how the ions follow a strain.", "known_error": "For about 75 oxides and nitrides, the value at 300 K was a median 1.0 times the measured one, and 0.7 to 1.6 for eight in ten. Such cells' Young's moduli average about a fifth under the measured ones, so the speeds are probably a tenth low.", "longitudinal_and_transverse_speeds_km_per_s": [7.53, 4.17], "at_300_k_w_per_m_k": 1.4, "at_high_temperature_w_per_m_k": 1.8}, "thermodynamics": {"method": "Our harmonic sums over the same r²SCAN+rVV10 modes of our DFT code, at constant volume.", "known_error": "They weren't checked against measurements. They leave out anharmonicity, expansion, the glass transition and the configurational entropy.", "heat_capacity_j_per_g_k": {"100 K": 0.199, "150 K": 0.351, "200 K": 0.488, "250 K": 0.601, "300 K": 0.69, "400 K": 0.815, "500 K": 0.89, "600 K": 0.938}, "vibrational_entropy_at_300_k_j_per_k_and_mole_of_atoms": 13.3, "zero_point_energy_mev_per_atom": 90.4}, "vibrations": {"method": "Our sums over the same harmonic r²SCAN+rVV10 modes and Allen–Feldman diffusivities of our DFT code, with the cells pooled. A participation ratio is 1 where all atoms share a mode's energy equally.", "known_error": "They weren't checked against measurements. In four cells of various glasses, VASP's wavenumbers agreed within about 5 cm⁻¹ (root mean square). So small a cell describes the lowest band poorly, and overstates a localised mode's participation ratio.", "columns": ["per cent of the modes", "their mean diffusivity in mm²/s", "per cent of the conductivity at 300 K", "their mean participation ratio at Γ", "per cent of the infrared intensity at Γ, by the Born charges of every cell"], "by_wavenumber_per_cm": {"0 to 100": [2.6, 1.106, 7.8, 0.17, 0.3], "100 to 200": [10.5, 0.7, 19.0, 0.43, 2.0], "200 to 300": [14.3, 0.674, 23.2, 0.5, 4.3], "300 to 400": [14.6, 0.624, 19.7, 0.49, 9.8], "400 to 500": [12.1, 0.554, 12.6, 0.47, 10.8], "500 to 600": [11.4, 0.445, 8.0, 0.42, 14.8], "600 to 700": [11.6, 0.309, 4.6, 0.37, 22.8], "700 to 800": [10.0, 0.26, 2.7, 0.3, 19.7], "800 to 900": [7.8, 0.284, 1.8, 0.25, 10.9], "900 to 1000": [4.4, 0.238, 0.7, 0.13, 3.8], "1000 to 1100": [0.5, 0.075, 0.0, 0.03, 0.7], "1100 to 1200": [0.1, 0.083, 0.0, 0.02, 0.1]}}, "dielectric_response": {"method": "Perturbation theory in r²SCAN+rVV10 by our DFT code, on a shifted 2×2×2 mesh, with the ions' part from the harmonic modes at Γ. One soft mode can dominate that part in a cell, so these are medians over every cell.", "known_error": "These weren't themselves checked against measurements. In 356 oxide cells both constants were a median 2% above those of a method in VASP, whose static constant erred by about 25% against measured oxides. That one was 1.6 to 1.8 times too high for five of nine films with much La or Zr, and only 0.4 to 0.6 of the four highest measured constants, those of Nb₂O₅, SrTa₂O₆, LaLuO₃ and a bismuth borate.", "electronic_dielectric_constant": 2.91, "static_dielectric_constant": 8.75, "mean_born_charges_e": {"Al": 2.8, "O": -1.87, "Ta": 5.0}}, "run_times": ["r²SCAN+rVV10 relaxation, perturbation theory with a field and Allen–Feldman sums in our DFT code, 6 runs (102 atoms): 346 to 378 s each on 16 vCPUs (AMD EPYC)."]}